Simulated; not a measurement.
{"formula": "Ag6ZnAl5", "space_group": "C2/m", "property": "orbital make-up of the electronic states", "method": {"name": "r²SCAN, with Löwdin's projections of the states", "program": "our DFT code", "known_error": "In our tests on 61 crystals, our DFT code and VASP agreed within 0.05 eV on a centre and 1 point on a share nine times in ten, but another choice of orbitals often changes a share by 10 to 60% of itself, and typically moves a centre by 0.1 eV, or by 0.3 for an early metal's d and 0.7 for a metal's p."}, "notes": ["Our DFT code projects the states on free atoms' orbitals, made orthogonal by Löwdin's method, and our own script averages over energy, so counts and shares are approximate.", "A shell's centre is the mean energy of the middle 80% of its filled states, over all its element's atoms, and its marks are the means around their 10% and 90% points. Its count includes its share of the bonds, so a formally empty shell has one too.", "In our tests against measurement (in arXiv:1505.05245 and arXiv:2007.11150), r²SCAN put the d states of Zn and Cd 1.6 to 3.2 eV too high.", "Energies are from the Fermi level, and states are counted down to −12 eV, or −17 for Zn 3d and Al 3p. A shell may have gaps between its marks, so its centre is a mean and needn't be a level. Weight in a distant band can pull a mark far out, and the centre too.", "Densities of states are of both spins, and are converged to about 5%, except beside narrow peaks and in dips. Those at the Fermi level are averaged over about 0.1 eV, so beside a steep edge they take in its tail."], "caution": "Some of these results are doubtful; see the notes after them.", "structure": {"cell": {"a": 14.159, "b": 5.75, "c": 4.902, "beta": 104}, "sites": [["Ag", "4g", 0, 0.2509, 0], ["Ag", "8j", 0.167, 0.2503, 0.7603], ["Zn", "2c", 0, 0, 0.5], ["Al", "2d", 0, 0.5, 0.5], ["Al", "4i", 0.1652, 0, 0.2655], ["Al", "4i", 0.3326, 0, 0.734]], "relaxed_in": "r²SCAN", "starting_structure": "a calculated one from the Alexandria database"}, "values": {"filled_shells": {"Ag 4d": {"electrons_per_atom": 9.8, "centre_eV": -6.01, "lower_mark_eV": -7.2, "upper_mark_eV": -4.6}, "Zn 3d": {"electrons_per_atom": 10.0, "centre_eV": -8.16, "lower_mark_eV": -8.4, "upper_mark_eV": -7.3}, "Al 3p": {"electrons_per_atom": 2.6, "centre_eV": -4.18, "lower_mark_eV": -8.2, "upper_mark_eV": -0.9}}, "states_at_the_fermi_level_per_eV_per_atom": 0.23, "mean_states_per_eV_per_atom_in_ranges_from_the_fermi_level": {"−1.5 to 0 eV": 0.25, "−0.3 to 0 eV": 0.22, "0 to 0.3 eV": 0.23, "0 to 1.5 eV": 0.31}, "shares_at_the_fermi_level_percent": {"Al 3p": 47, "Ag 4d": 11, "the rest": 42}, "states_at_the_fermi_level_per_eV_per_atom_of_its_element": {"Ag 4d": 0.052, "Zn 3d": 0.006, "Al 3p": 0.26}}, "ground_state": {"method": "r²SCAN", "program": "our DFT code", "energy_above_hull_meV_per_atom": 38, "magnetic_order": "none"}, "notes_on_the_results": {"notes": ["Within 1.5 eV of the Fermi level the density of states, per eV and atom and averaged over about 0.1 eV, is highest (0.42) at +1.40 eV. Within 1.5 eV of the Fermi level it is lowest (0.21) at −0.30 eV.", "The rest of the states lies in shells that aren't named, such as most elements' outer s, or in no orbital, as between the atoms. At the Fermi level it is so large that the named shells are a poor description. Most metals' empty p shells aren't projected on, so their neighbours' counts and shares take in part of that weight.", "The remaining notes are on the crystal's structure and ground state.", "The crystal's relaxation began in space group P-1 with 12 atoms in the primitive cell, and ended within 0.03 Å of the higher symmetry of space group C2/m."]}, "run_times": {"this_property": ["Our DFT code, r²SCAN single point with density of states (12 atoms, 280 k-points, 1,820-point k-mesh for the density of states): 46 s on 16 vCPUs (AMD EPYC)."]}}